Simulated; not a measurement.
{"formula": "Cs4AgAuP2", "space_group": "C2/m", "property": "Bader charges", "method": {"name": "r²SCAN+rVV10, with Bader's analysis of the density", "program": "our DFT code", "known_error": "In our tests on over 100 crystals, our DFT code's and VASP's mean charges of an element differed by 0.01 e in the median, and by about 0.3 e at most, in perchlorates, where our DFT code's match a calculation with all the electrons."}, "notes": ["A Bader charge is not an oxidation state: in a salt it's usually smaller, and in an alloy it also counts how the atoms share the space.", "Our own script averages the atoms' charges, and gives any maximum of the density on a bond between two like atoms of a non-metal or metalloid to those atoms.", "The values leave out spin–orbit coupling."], "caution": "The crystal's structure or ground state is in some doubt; see the notes after the results.", "values": {"mean_charges_e": {"Cs": 0.7, "Ag": -0.15, "Au": -0.53, "P": -1.07}, "mean_basin_volumes_Å3": {"Cs": 36.0, "Ag": 27.2, "Au": 31.0, "P": 33.2}}, "structure": {"cell": {"a": 7.816, "b": 10.862, "c": 6.333, "beta": 90.23}, "sites": [["Cs", "8j", 0.146, 0.3287, 0.7488], ["Ag", "2a", 0, 0, 0], ["Au", "2c", 0, 0, 0.5], ["P", "4i", 0.2346, 0, 0.747]], "relaxed_in": "r²SCAN+rVV10", "starting_structure": "a calculated one from the Open Quantum Materials Database"}, "ground_state": {"method": "r²SCAN+rVV10", "program": "our DFT code", "energy_above_hull_meV_per_atom": 0, "magnetic_order": "none"}, "notes_on_the_results": {"notes": ["The remaining notes are on the crystal's structure and ground state.", "At its size, the gap in r²SCAN+rVV10 is typically 20 to 40% too narrow, by our tests, and can be under half the real one."]}, "run_times": {"this_property": ["Our DFT code, r²SCAN+rVV10 single point with Bader charges (8 atoms, 144 k-points): 42 s on 4 vCPUs (Intel Xeon)."]}}